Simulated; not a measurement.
{"property": "how strain changes a point defect's energies", "host": "rock-salt TaC", "formula": "TaC", "defect": "Ag on a site of Ta", "symbol": "Ag_Ta", "method": "Plane-wave PAW DFT, in a supercell of 128 sites with 6×6×6 k-points, Methfessel–Paxton smearing of 0.2 eV and the defect's own symmetry, at 0 K and without vibrations, dispersion or spin–orbit coupling. It started on that site and was rattled and relaxed, and no other site was searched. PBEsol relaxed the atoms to 0.005 eV/Å without strain, and to 0.01 at each strain of the series. r²SCAN and RPBE each moved the atoms again, without strain. Each method has its own lattice and elastic constants, and its cutoff's middle is 390 eV in PBEsol, 450 eV in r²SCAN and 390 eV in RPBE. Each relaxed cell was searched for lower electronic states of that symmetry. A strained one starts from the unstrained structure and magnetic order, so another form may come lower under strain. Dipoles come from the stress less the perfect supercell's, averaged over the defect's own symmetry.", "known_error": "On about 4×4×4 k-points the main method (PBEsol, or RPBE in Fe, Co and Ni) missed 63 measured volumes of solutes and vacancies in elemental metals by just over 25% of their mean size on average, with every clear sign right, which narrowly fails a mark that was set beforehand. It was worst in iron and for both vacancies that were checked, whose contractions came out about twice the measured ones. No compound was checked. The series' departures from straight lines depend on the k-mesh, and are unsure.", "definitions": "Strain and stress are positive in tension. The conventional cell's a lies along x and its b in the plane of x and y, and tensors are listed as xx, yy, zz, yz, xz and xy. The elastic dipole is minus the formation energy's slope in the strain, with the atoms' chemical potentials fixed. The relaxation volume is that energy's slope in the pressure, where 1 Å³ is 6.24 meV/GPa. It's the crystal's change of volume at a fixed number of sites. An atom's listed neighbours are only its nearest, and may leave out bonds that are over about a tenth longer. Under biaxial strain the crystal is a film on the named plane with a free face, and under uniaxial stress a bar along the named direction with free sides, both by linear elasticity.", "notes": [], "host_crystal": {"space_group": "Fm-3m", "a_b_c_Å": {"PBEsol": [4.439, 4.439, 4.439], "r²SCAN": [4.462, 4.462, 4.462], "RPBE": [4.495, 4.495, 4.495]}, "volume_per_atom_Å3": {"PBEsol": 10.93, "r²SCAN": 11.1, "RPBE": 11.36}, "bulk_modulus_GPa": {"PBEsol": 341, "r²SCAN": 336, "RPBE": 310}, "elastic_constants_in_PBEsol_GPa": {"C11": 774, "C12": 125, "C44": 185}}, "structure_in_PBEsol": {"point_group_within_0.04_Å": "m-3m", "in_words": "One Ag has 6 C at 2.32 Å, and lies on a site of Ta, which in the perfect crystal has 6 neighbours at a mean 2.22 Å.", "nearest_atoms_Å": ["Ag 0.00 0.00 0.00", "C 2.32 0.00 0.00", "C 0.00 0.00 -2.32", "C 0.00 0.00 2.32", "C 0.00 -2.32 0.00", "C 0.00 2.32 0.00", "C -2.32 0.00 0.00"]}, "Bader_charges_and_volumes_in_PBEsol": "Ag +0.43 e and 12.8 Å³; the perfect host's C -1.86 e and 10.9 Å³; the perfect host's Ta +1.86 e and 10.9 Å³", "elastic_dipole_eV": {"PBEsol": [6.8, 6.8, 6.8, 0.0, 0.0, 0.0], "r²SCAN": [7.8, 7.8, 7.8, 0.0, 0.0, 0.0], "RPBE": [7.5, 7.5, 7.5, 0.0, 0.0, 0.0]}, "relaxation_volume_Å3": {"PBEsol": 3.2, "r²SCAN": 3.7, "RPBE": 3.9}, "slopes_of_the_formation_energy": {"meV_per_%_of_biaxial_strain": {"(0 0 1)": {"PBEsol": -114, "r²SCAN": -128, "RPBE": -123}}, "meV_per_%_of_strain_under_uniaxial_stress": {"[1 0 0]": {"PBEsol": -49, "r²SCAN": -54, "RPBE": -52}}}, "agreement_of_the_methods": "Each of the defect's volumes and slopes has 3 methods. Of the 3 that aren't close to zero, they agree on every sign, and their range is a median 10% of the largest size.", "series_in_PBEsol": {"hydrostatic_pressure": {"volume_change_%": [-1.5, 0.0, 1.5], "pressure_GPa": [5.29, 0.0, -4.95], "defect": {"change_in_formation_energy_meV": [101, 0, -104], "mean_distance_from_Ag_to_its_6_nearest_C_Å": [2.304, 2.319, 2.334]}}, "biaxial_strain_on_(0 0 1)": {"strain_%": [-2.0, -1.0, 0.0, 1.0, 2.0], "stress_GPa": [-19.39, -9.12, 0.0, 8.07, 15.18], "volume_change_per_unit_strain": 1.68, "defect": {"change_in_formation_energy_meV": [175, 102, 0, -125, -267], "mean_distance_from_Ag_to_its_6_nearest_C_Å": [2.287, 2.303, 2.319, 2.335, 2.352]}}, "uniaxial_stress_along_[1 0 0]": {"strain_%": [-1.0, 0.0, 1.0], "stress_GPa": [-7.78, 0.0, 7.0], "volume_change_per_unit_strain": 0.72, "defect": {"change_in_formation_energy_meV": [42, 0, -57], "mean_distance_from_Ag_to_its_6_nearest_C_Å": [2.312, 2.319, 2.326]}}}, "run_times": ["PBEsol relaxation, in the DFT code (128 atoms): 40 s on 32 vCPUs (AMD EPYC).", "PBEsol relaxation and search for lower states of the perfect supercell, in the DFT code (128 atoms): 142 s on 32 vCPUs (Intel Xeon).", "PBEsol relaxation and search for lower states, in the DFT code (128 atoms): 372 s on 32 vCPUs (AMD EPYC).", "PBEsol relaxations and searches for lower states under strain of the perfect supercell, in the DFT code, 3 runs (128 atoms): 517 to 1,836 s each on 32 vCPUs (AMD EPYC, Intel Xeon).", "PBEsol relaxations and searches for lower states under strain, in the DFT code, 3 runs (128 atoms): 724 to 4,572 s each on 32 vCPUs (AMD EPYC, Intel Xeon).", "r²SCAN relaxation and search for lower states of the perfect supercell, in the DFT code (128 atoms): 193 s on 32 vCPUs (AMD EPYC).", "r²SCAN relaxation and search for lower states, in the DFT code (128 atoms): 1,875 s on 32 vCPUs (Intel Xeon).", "RPBE relaxation and search for lower states of the perfect supercell, in the DFT code (128 atoms): 167 s on 32 vCPUs (Intel Xeon).", "RPBE relaxation and search for lower states, in the DFT code (128 atoms): 680 s on 32 vCPUs (Intel Xeon)."]}